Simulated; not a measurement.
{"material": "amorphous La₆₀Ti₂₅Zr₁₀Ta₅ oxide", "nominal_atomic_percent": {"La": 22.02, "O": 63.3, "Ta": 1.83, "Ti": 9.17, "Zr": 3.67}, "how_its_cells_were_made": "The learned potential PET-MAD-S 1.6 cooled 6 melts of about 100 atoms (starting temperature 3500 to 4100 K) at 76 to 90 K/ps, with its pressure corrected to DFT's, to 45% of their starting temperature, and then to 300 K in a few ps. VASP, in r²SCAN+rVV10 without spin, then relaxed each glass's atoms and volume at 0 K. Springs kept the hot anions from pairing. So fast a quench leaves more disorder than a real glass has, and the composition may really crystallise or unmix.", "cell": "Number 1 of 6. One cell's values scatter about the glass's.", "atoms_in_the_cell": {"La": 22, "O": 64, "Ta": 2, "Ti": 9, "Zr": 4}, "structure": {"method": "A learned potential's quench, last relaxed in r²SCAN+rVV10 by our DFT code.", "cubic_cell_side_angstrom": 11.453, "positions_angstrom": {"La": [[8.45, 3.37, 0.73], [6.47, 1.76, 3.2], [2.91, 8.44, 5.76], [2.15, 2.65, 3.44], [0.58, 2.22, 7.12], [8.05, 7.1, 5.87], [9.44, 8.84, 9.35], [9.94, 10.72, 1.84], [7.08, 8.11, 1.47], [4.19, 4.38, 0.38], [5.79, 9.8, 8.37], [7.03, 3.46, 6.55], [1.36, 6.47, 8.98], [9.81, 0.89, 9.93], [8.6, 11.39, 6.31], [6.64, 6.2, 9.26], [4.11, 0.83, 6.05], [2.79, 1.0, 10.29], [10.04, 2.49, 3.85], [0.86, 5.47, 5.42], [10.95, 7.33, 2.53], [3.65, 10.38, 2.15]], "O": [[10.67, 0.7, 5.64], [0.43, 3.29, 5.11], [7.38, 8.05, 8.17], [9.85, 2.53, 8.23], [0.69, 8.99, 9.16], [0.04, 4.93, 10.37], [8.65, 1.24, 2.26], [6.22, 3.69, 1.43], [4.36, 7.0, 4.54], [4.87, 5.62, 2.33], [8.46, 10.9, 8.61], [0.2, 3.86, 2.57], [2.52, 10.54, 0.04], [3.12, 10.62, 8.17], [7.89, 10.35, 0.38], [0.93, 10.0, 6.44], [4.45, 3.56, 6.61], [3.06, 5.99, 6.74], [10.94, 9.56, 4.31], [8.28, 7.26, 10.9], [0.65, 0.44, 8.9], [2.44, 7.71, 10.78], [4.69, 7.99, 9.18], [2.23, 2.77, 0.57], [1.73, 7.22, 3.86], [4.92, 9.66, 6.17], [9.15, 8.61, 2.22], [5.33, 6.56, 11.29], [3.41, 4.96, 9.45], [2.81, 2.27, 8.22], [5.74, 9.54, 2.98], [6.29, 0.15, 4.98], [3.01, 4.77, 4.25], [5.84, 4.14, 4.49], [3.63, 8.02, 1.73], [2.26, 5.47, 1.51], [7.28, 6.56, 3.42], [10.61, 2.44, 0.13], [4.16, 1.5, 3.8], [5.36, 9.47, 0.02], [0.37, 0.82, 3.02], [8.68, 4.71, 10.15], [7.68, 9.34, 5.24], [0.36, 4.61, 7.62], [1.97, 1.17, 5.5], [8.17, 3.94, 3.06], [5.32, 0.17, 9.9], [6.1, 3.73, 8.79], [6.28, 1.27, 7.67], [10.36, 6.94, 4.98], [0.62, 9.29, 1.82], [5.99, 5.88, 6.6], [5.44, 0.49, 1.35], [7.44, 1.52, 10.67], [8.64, 5.09, 7.11], [2.66, 10.25, 4.27], [4.51, 2.58, 10.16], [10.24, 6.63, 8.96], [11.05, 7.57, 11.39], [9.99, 5.32, 1.09], [8.15, 2.02, 5.21], [0.9, 7.49, 6.74], [10.74, 10.44, 11.05], [9.7, 8.92, 6.92]], "Ta": [[4.4, 5.34, 5.63], [3.22, 6.51, 2.78]], "Ti": [[1.35, 10.36, 8.18], [6.15, 1.84, 9.41], [4.24, 7.99, 10.95], [9.88, 6.19, 10.95], [4.05, 3.6, 8.52], [6.33, 11.18, 0.04], [6.59, 4.94, 3.02], [11.02, 8.5, 5.86], [6.08, 9.86, 4.72]], "Zr": [[0.49, 3.86, 0.64], [0.77, 11.14, 4.6], [9.97, 4.58, 8.51], [0.96, 9.2, 11.35]]}}, "density": {"method": "The volume that VASP's r²SCAN+rVV10 gave after the learned potential's quench.", "known_error": "It was 4% from the measured density (root mean square) in 45 oxide glasses and dense films.", "g_per_cm3": 5.79}, "thermal_conductivity": {"method": "Calculated by the harmonic theory of Allen and Feldman, in r²SCAN+rVV10 without spin, by our plane-wave PAW DFT code. That relaxed the cell's atoms again at its volume, to 0.003 eV/Å, and found its force constants by perturbation theory, at 500 eV and Γ. They were interpolated to 4×4×4 wavevectors, with the long-ranged forces of the Born charges. A mode's diffusivity sums its couplings to the others by the heat flux, and we gave that sum's delta function a Gaussian's standard deviation of 0.92 meV, which is four spacings of the lower half of the modes. The modes have Bose–Einstein statistics, and the structure is frozen at every temperature. Anharmonicity, the long free paths of sound waves, any electrons' heat and a film's interfaces are left out.", "known_error": "It usually reads low, and it failed its check on films. For about 55 bulk oxide glasses at room temperature, it gave a median 0.8 of the measured value, and 0.65 to 1.1 for eight in ten. About a quarter of those were measured as diffusivities, which we multiplied by our own heat capacities. For 19 oxide and nitride films the median was 0.8 too, but that range was 0.5 to 1.6, and it predicted the changes between one laboratory's films no better than assuming none. In–Zn and In–Ga–Zn oxides read 0.45 to 0.75, and no oxide of Hf or Zr could be checked. Other temperatures are nearly unchecked, and the cold values can be much lower still, as Si₃N₄'s was at 100 K.", "at_300_k_w_per_m_k": 0.742, "along_x_y_and_z_at_300_k_w_per_m_k": [0.745, 0.755, 0.726], "by_temperature_w_per_m_k": {"100 K": 0.392, "150 K": 0.53, "200 K": 0.628, "250 K": 0.695, "300 K": 0.742, "400 K": 0.8, "500 K": 0.831, "600 K": 0.85}}, "dielectric_response": {"method": "Perturbation theory in r²SCAN+rVV10 by our DFT code, on a shifted 2×2×2 mesh, with the ions' part from the harmonic modes at Γ. One soft mode can dominate that part in a cell.", "known_error": "These weren't themselves checked against measurements. In 356 oxide cells both constants were a median 2% above those of a method in VASP, whose static constant erred by about 25% against measured oxides. That one was 1.6 to 1.8 times too high for five of nine films with much La or Zr, and only 0.4 to 0.6 of the four highest measured constants, those of Nb₂O₅, SrTa₂O₆, LaLuO₃ and a bismuth borate.", "electronic_dielectric_constant": 4.34, "static_dielectric_constant": 23.1, "mean_born_charges_e": {"La": 4.21, "O": -2.52, "Ta": 5.82, "Ti": 4.14, "Zr": 5.03}}, "run_times": ["r²SCAN+rVV10 relaxation, perturbation theory with a field and Allen–Feldman sums in our DFT code (101 atoms): 841 s on 16 vCPUs (AMD EPYC)."]}